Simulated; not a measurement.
{"formula": "MgF2", "space_group": "P4_2/mnm", "property": "barrier to an ion's migration", "of": {"ion": "Mg", "charge": 2, "mechanism": "interstitial", "path": "the easiest"}, "method": {"name": "r²SCAN in a supercell, on paths from nudged elastic bands in the learned potential PET-MAD", "program": "The DFT code, with UPET 0.3.1 and ASE 3.30 for the paths", "known_error": "For insulators' own interstitials we have compared only four barriers with measurements, and plain r²SCAN was 0.2 to 0.4 eV too low for F in three fluorites, and 0.06 for Ag in AgBr."}, "notes": ["The barrier is the least energy, above the lowest form of one isolated interstitial, at which the hops that were found join into an endless path. The energy to make the interstitial, its binding to other defects, and zero-point motion are left out.", "The supercell has 48 atoms and repeats every 8.9 Å, with the crystal's lattice held. The interstitial is made by adding Mg²⁺, against a uniform background charge, so no polaron goes with it.", "The potential's own figures and the hops' lengths come from structures that the learned potential PET-MAD relaxed and DFT didn't. The potential was trained on r²SCAN, and has no notion of charge.", "Within one search, any second potential only recalculates the energies, with no atom moved, and its figures aren't given here.", "The search follows a limited number of forms and hops, and can miss a lower path.", "Fixed settings of the search for hops, unless a run says otherwise: BFGS relaxes the defect's forms to 0.015 eV/Å or for 150 steps, whichever comes first. Each hop is first relaxed halfway along, in up to 5 of the roomiest ways past the atoms in between. Only hops that may bear on a barrier, and a few more, get a band, by one of those ways. Another way gets one only if its middle lies below that band's top, so a lower way can be missed. A band starts with 5 to 9 images between its ends, and has springs of 1 eV/Å² and the improved tangent. FIRE moves it to 0.3 eV/Å or for 25 steps, and then, with its top image climbing and looser limits for the others, to 0.04 eV/Å or for 80 steps. A band that passes a resting place is split there. A top image that hasn't settled is then moved on its own, by BFGS. A hop is given up if its ends relax to other places, if over 0.12 eV/Å is left on its top image, or if an atom jumps over 2.2 Å between images. In a larger cell BFGS relaxes each form and saddle to 0.01 eV/Å or for 110 steps, with a saddle kept from moving along its unstable mode, or along its band if none is found. It counts as lost there if its fastest atom's distance to one of its 4 nearest neighbours changes by over 0.3 Å. Any band still running 120 minutes into the search is stopped, and so is any relaxation at 180 minutes.", "Fixed settings of the denser bands in PET-MAD: up to 12 hops that still have no saddle, and may decide the easiest path or the barrier that was asked for, get such bands from two starts, and keep the lower. Those have 7 to 35 images between their ends, whatever number the run has set, and springs of 5 eV/Å². FIRE moves them whole for up to 250 steps, and only then do their top images climb, by BFGS. They are given up 220 minutes into the search, and in this potential the search's other two limits on time are 180 minutes longer than usual.", "Fixed settings of DFT's correction of a hop: it takes up to 10 quasi-Newton steps, which start from the potential's force constants and move no atom over 0.2 Å. They end once the next is predicted to change the energy by under 0.02 eV, or 0.06 after the last that is allowed, and that change is added. A saddle whose first forces reach 0.15 eV/Å (rms) is also tested by a step off it, if any step is left.", "The remaining notes are on the crystal's structure and ground state.", "The gap of a halide in r²SCAN is typically 25 to 35% too narrow, by our tests."], "caution": "Some of these results are doubtful; see the notes after them.", "values": {"barrier_eV": 0.45, "path_crosses_the_crystal": "along c", "hops_calculated_in_DFT": [{"between": "two like interstitial sites", "length_Å": 1.52, "direction": "along c", "saddle_above_the_lowest_form_eV": 0.45}, {"between": "two like interstitial sites", "atoms_move_by_Å": [2.31, 2.31], "saddle_above_the_lowest_form_eV": 0.54}], "neighbours_of_the_moving_ion": {"at_the_limiting_saddle": "4 F at 1.87 Å, 4 more F at 2.54 Å and 4 Mg at 2.80 Å", "nearest_other_atom_there": "Mg at 3.28 Å", "nearest_F_there_had_they_not_moved": "1.84 Å"}, "by_the_learned_potential_alone": {"barrier_without_size_correction_eV": null, "energies_along_the_limiting_hop_without_size_correction_eV": [0.0, 0.09, 0.29, 0.43, 0.31, 0.1, 0.01], "limiting_hop_bows_by_Å": 0.0}}, "structure": {"cell": {"a": 4.622, "c": 3.046}, "sites": [["Mg", "2a", 0, 0, 0], ["F", "4f", 0.303, 0.303, 0]], "relaxed_in": "r²SCAN", "starting_structure": "a calculated one from the Materials Project"}, "ground_state": {"method": "r²SCAN", "program": "dft", "energy_above_hull_meV_per_atom": 0, "magnetic_order": "none"}, "notes_on_the_results": {"notes": ["As the potential relaxes it in this supercell, without DFT, the interstitial is at (0.00, 0.50, 0.00), with 6 F at 1.88 to 2.00 Å and 6 Mg at 2.70 to 2.97 Å.", "The barrier isn't corrected for the strain between the defect and its periodic copies, which is often worth 0.1 eV. The potential's correction, from a cell of 288 atoms (15.3 Å), wasn't applied, since its energies shift there against each other by up to 0.57 eV, which is more than strain would explain, so the cell's size may matter more than usual. With the larger cell's energies, the potential's own barrier would go from 0.43 to 0.04 eV. No elastic band was run there, and its forms and saddles were only relaxed again, so one of them may have turned into another.", "On the potential's interstitial and saddle, r²SCAN found forces of 0.15 eV/Å (rms). Relaxing them in r²SCAN moved atoms by up to 0.08 Å. That took 1 step for the interstitial and 1 step for the saddle.", "Of 26 candidate hops, the potential has a finished band for 13. The search dropped 1 of the 26 beforehand, for lying over about 5 eV halfway or for sliding to another resting place. Those with no finished band include one in which 2 atoms move, by 2.77 and 2.77 Å, whose roughly relaxed middle lies at 1.17 eV.", "Joining hops into one network in all three directions takes 0.54 eV, by a calculation that rests partly on structures which only the potential relaxed.", "The potential's own barrier has no value, since the top of a hop that may decide the barrier changes from 0.51 to 0.04 eV between supercells of 48 and 288 atoms. Taken as they stand, its energies give 0.43 eV in this supercell.", "The remaining notes are on the crystal's structure and ground state.", "The crystal's relaxation began in space group Pnnm with 6 atoms in the primitive cell, and ended within 0.03 Å of the higher symmetry of space group P4_2/mnm."]}, "run_times": {"this_property": ["The learned potential PET-MAD, relaxations and nudged elastic bands for an interstitial's hops, then single points of the smaller cell in PET-OMat (49 atoms, at least 13 paths, minima and saddles relaxed again with 289 atoms): 2.3 h on 16 vCPUs (AMD EPYC).", "The learned potential PET-MAD, finite-difference Hessian to precondition DFT's steps, 3 runs (49 atoms): 43 to 45 s each on 4 vCPUs (AMD EPYC), summing to 2.2 min.", "r²SCAN single point, 11 runs (49 atoms, 1 k-point, charged cell): 7 to 10 s each on 4 vCPUs (AMD EPYC), summing to 96 s.", "Together these used 37 vCPU-hours."]}}